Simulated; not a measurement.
{"formula": "PdAg7", "space_group": "Fm-3m", "property": "phonon-limited electrical resistivity", "method": {"name": "Harmonic phonons and their coupling to the electrons by linear response in r²SCAN, without spin–orbit coupling, and then the Boltzmann equation, whose result our own script scales to the converged plasma energy", "program": "dft", "known_error": "In our tests it gave 0.35 to 1.6 times the measured resistivities of 37 compounds, and typically 0.85 times."}, "notes": ["Its metals are perfectly ordered here, and a real alloy of them may not be. The resistivity is the ordered model's. Scattering by disorder is left out, and can far outweigh the phonons', so the disordered alloy's may be many times higher.", "The mesh of phonons stands for a supercell 12 Å wide. The electrons' smearing of 0.4 eV, with which the phonons were calculated, can hide a weak charge-density wave. For the sums over the Fermi surface, the phonons and their coupling were interpolated onto a much denser mesh.", "The wire is a square one along an edge of the cubic cell, whose walls scatter every electron diffusely. Wires in other directions may differ: in our two tests on cubic metals, they gave up to 7% more in NiAl, and about twice as much in ReO₃.", "In our tests on 20 superconductors, λ in r²SCAN was typically 1.5 times the value inferred from experiment."], "caution": "Some of these results are doubtful; see the notes after them.", "structure": {"cell": {"a": 8.15}, "sites": [["Pd", "4a", 0, 0, 0], ["Ag", "4b", 0.5, 0.5, 0.5], ["Ag", "24d", 0, 0.25, 0.25]], "relaxed_in": "r²SCAN", "starting_structure": "a calculated one from the Alexandria database"}, "values": {"resistivity_300K_microohm_cm": 2.2, "resistivity_rise_300K_percent_per_K": 0.35, "resistivity_77K_microohm_cm": 0.41, "resistivity_of_8nm_wire_along_best_of_three_axes_300K_microohm_cm": 20, "current_weighted_mean_free_path_300K_nm": 66, "drude_lifetime_300K_fs": 50, "electronic_thermal_conductivity_by_wiedemann_franz_300K_W_per_m_K": 330, "plasma_energy_eV": 6.6, "root_mean_square_fermi_speed_1e6_m_per_s": 1.21, "states_of_both_spins_at_fermi_level_per_eV_per_atom": 0.2, "electron_phonon_coupling_lambda": 0.09, "transport_electron_phonon_coupling": 0.08, "phonon_energy_below_which_half_of_the_transport_coupling_lies_meV": 14, "phonon_energy_below_which_half_of_the_resistivity_at_77K_lies_meV": 13}, "ground_state": {"method": "r²SCAN", "program": "dft", "energy_above_hull_meV_per_atom": 0, "magnetic_order": "none"}, "notes_on_the_results": {"notes": ["The density of states is averaged over much less than 0.1 eV, and a mean over that range differs from it.", "In μΩ cm, the resistivity is 1207 times the transport coupling, λ_tr, over the square of the plasma energy in eV, times 0.98 for how fully 300 K excites the phonons, and times 0.98 for the rest: the current favours the states that scatter least, and the bands change within kT of the Fermi level. The rise with temperature and the value at 77 K are by Ziman's formula, which at 77 K lay 10 to 80% above the full Boltzmann equation in our tests.", "The mean free path isn't scaled to the converged plasma energy, and its convergence with the mesh for the Fermi surface wasn't checked. With an eighth of the points on the mesh for the Fermi surface, the resistivity comes out 8% lower, and the wire's differs by under 1%. That is usually mostly the coarser mesh's own error, and no error bar. The full mesh's density of states is within 3% of the converged one. The phonons' own mesh wasn't refined."]}, "run_times": {"this_property": ["r²SCAN single point, 2 runs (8 atoms): 7 s (4×4×4 k-mesh) and 14 s (9×9×9 k-mesh) on 4 vCPUs (Intel Xeon).", "r²SCAN relaxation (8 atoms, 7×7×7 k-mesh, 2 steps): 13 s on 4 vCPUs (Intel Xeon).", "r²SCAN DFPT electron–phonon coupling with its ground state, Boltzmann resistivity and Eliashberg equations (8 atoms, 6×6×6 k-mesh, 2×2×2 q-mesh, 18×18×18 fine k- and q-mesh): 17 min on 16 vCPUs (Intel Xeon).", "Together these used 4.6 vCPU-hours."]}}